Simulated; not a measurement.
{"formula": "C42H30N2O2", "space_group": "P-1", "property": "refractive index and optical absorption", "method": {"name": "r²SCAN+rVV10 by independent particles, moved to HSE06's gap, without excitons, local fields, phonons or spin–orbit coupling", "program": "dft", "known_error": "In our tests on three crystals of molecules or rare-gas atoms the refractive index was 6 to 9% too high, partly because their relaxed cells are denser than the measured ones."}, "notes": ["Local fields, which are strong in a molecule or a molecular ion, would lower the index most along its bonds, and can halve the birefringence, though they hardly changed a carbonate's.", "The onsets rest on HSE06's gap, which is too narrow in such crystals, and leave out excitons, which lower a real edge and so take back much of that error, or reverse it. In our two tests, that gap lay 0.3 and 0.4 eV above the measured edge of absorption.", "Coordinates of k are in the reciprocal axes of the conventional cell."], "caution": "The crystal's structure or ground state is in some doubt; see the notes after the results.", "values": {"refractive_index_at_long_wavelengths": 1.91, "electronic_permittivity": 3.66, "refractive_index_at_589_nm": 2.04, "refractive_index_at_589_nm_by_polarisation": {"at 38° from c": 1.72, "at 58° from b": 2.14, "at 38° from b": 2.23}, "birefringence_at_long_wavelengths": 0.375, "birefringence_at_589_nm": 0.51, "abbe_number": 5.0, "onset_of_direct_absorption_at_1_per_μm_eV": 2.78, "onset_above_band_gap_eV": 0.13, "onset_of_direct_absorption_at_10_per_μm_eV": 2.78, "direct_absorption_at_589_nm_per_μm": 0, "efficiency_of_an_ideal_solar_cell_0.5_μm_thick_by_direct_absorption_percent": 7.0}, "structure": {"cell": {"a": 5.758, "b": 9.178, "c": 14.482, "alpha": 71.84, "beta": 88.55, "gamma": 77.9}, "sites": [["C", "2i", 0.017, 0.2813, 0.0332], ["C", "2i", 0.052, 0.6158, 0.6403], ["C", "2i", 0.0606, 0.2997, 0.7601], ["C", "2i", 0.0794, 0.1405, 0.8081], ["C", "2i", 0.0898, 0.3285, 0.4283], ["C", "2i", 0.1085, 0.3224, 0.184], ["C", "2i", 0.1312, 0.6198, 0.8067], ["C", "2i", 0.181, 0.2719, 0.1046], ["C", "2i", 0.2188, 0.5505, 0.7252], ["C", "2i", 0.2225, 0.6607, 0.9572], ["C", "2i", 0.2443, 0.3722, 0.7691], ["C", "2i", 0.2489, 0.0894, 0.5592], ["C", "2i", 0.2578, 0.2449, 0.5066], ["C", "2i", 0.2808, 0.0535, 0.866], ["C", "2i", 0.2965, 0.6127, 0.8774], ["C", "2i", 0.3875, 0.7841, 0.3953], ["C", "2i", 0.3952, 0.9388, 0.3476], ["C", "2i", 0.4199, -0.0017, 0.6311], ["C", "2i", 0.4482, 0.2838, 0.8257], ["C", "2i", 0.4389, 0.3098, 0.5328], ["C", "2i", 0.4659, 0.1253, 0.8743], ["H", "2i", 0.0639, 0.9158, 0.199], ["H", "2i", 0.0749, 0.244, 0.9708], ["H", "2i", 0.0975, 0.6309, 0.2841], ["H", "2i", 0.1073, 0.0404, 0.5413], ["H", "2i", 0.2387, 0.3179, 0.2383], ["H", "2i", 0.2429, 0.7343, 0.381], ["H", "2i", 0.2919, 0.9302, 0.9039], ["H", "2i", 0.2564, 1.0123, 0.294], ["H", "2i", 0.3538, 0.6537, 0.0117], ["H", "2i", 0.3678, 0.2258, 0.0985], ["H", "2i", 0.4127, 0.8769, 0.6683], ["H", "2i", 0.3753, 0.9426, 0.0814], ["H", "2i", 0.407, 0.6603, 0.1688], ["H", "2i", 0.4832, 0.5695, 0.8698], ["H", "2i", 0.5041, 0.5462, 0.6479], ["O", "2i", 0.4446, 0.5886, 0.7004], ["N", "2i", 0.4462, 0.4648, 0.4792]], "relaxed_in": "r²SCAN+rVV10", "starting_structure": "a measured one from the Crystallography Open Database"}, "ground_state": {"method": "r²SCAN+rVV10", "program": "dft", "energy_above_hull_meV_per_atom": 259, "magnetic_order": "none"}, "notes_on_the_results": {"notes": ["Every transition is moved up by 0.71 eV, which makes the least direct gap 2.78 eV, as in HSE06. The band gap in HSE06 is 2.65 eV, and without phonons nothing is absorbed between the two.", "The transition across r²SCAN+rVV10's least direct gap, at the zone-boundary point k = (0, 0.5, 0), is weak: its Kane energy 2|p|²/m is 0.71 eV, as a mean over polarisations. The first transition at that point whose mean Kane energy is 1 eV or more lies 1.52 eV higher. But absorption is strong just above that gap, so the transition across the least direct gap doesn't describe the edge.", "Some polarisation reaches 1 per μm at 2.78 eV, and at 4.69 eV all of them do, a spread of 1.91 eV. The first polarisation lies at 26° from b and the last at 40° from a, 69° apart. In between, the strongest absorption falls back to 1.0 per μm, at 4.26 eV.", "Up to 10 eV, the mean ε₂, smoothed by 0.1 eV, has peaks of 2.9 at 2.9 eV, 1.1 at 3.4 eV, 6.3 at 6.0 eV and 2.2 at 7.8 eV.", "Sunlight (AM1.5G) offers 4.5 mA/cm² above the band gap of 2.65 eV, of which a film 500 nm thick on a mirror, with no reflection at its front, absorbs 3.2 by direct transitions. With only the radiative loss of a perfect absorber with that gap, a film's efficiency would be 7.0%.", "The remaining notes are on the crystal's structure and ground state.", "In our tests on crystals of molecules, so narrow a gap in r²SCAN+rVV10 was typically 25 to 40% narrower than HSE06's, which may itself be too narrow."]}, "run_times": {"this_property": ["HSE06 single point with band energies (76 atoms, 12 k-points, bands at 4 k-points): 21 s on 32 vCPUs (AMD EPYC).", "r²SCAN+rVV10 single point with independent-particle optics (76 atoms, 30 k-points, 287 bands, k·p interpolation between the k-points): 1.8 min on 16 vCPUs (Intel Xeon).", "r²SCAN+rVV10 single point with independent-particle optics (76 atoms, 30 k-points, 1 k-point for the optics, 97 empty bands): 58 s on 16 vCPUs (Intel Xeon).", "Together these used 55 vCPU-minutes."]}}